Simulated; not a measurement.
{"formula": "Ti6Sb2P", "space_group": "P-62m", "property": "plasma frequency and Fermi velocity", "method": {"name": "r²SCAN", "program": "The DFT code and BoltzTraP2 26.3.1", "known_error": "In our tests on 28 metals, its plasma frequencies missed the measured ones by 13% in the median and were mostly too high, most of all in the magnets Fe and FeSn, at 1.7 and 2.6 times the measured."}, "notes": ["BoltzTraP2 interpolated the bands from 294 irreducible k-points. The sums over the Fermi surface are at 300 K, without spin–orbit coupling. The plasma frequency is Drude's, unscreened. All electrons are taken to have one mean free path λ, which isn't calculated. Correlations that make electrons heavier are left out."], "values": {"plasma_frequency_eV": 1.99, "rms_fermi_velocity_1e5_m_per_s": 1.75, "resistivity_times_mean_free_path_1e-16_ohm_m2": 23.5, "lowest_plasma_frequency_eV": 1.8, "highest_plasma_frequency_eV": 2.33, "resistivity_times_mean_free_path_along_best_axis_1e-16_ohm_m2": 16.6, "resistivity_times_mean_free_path_along_worst_axis_1e-16_ohm_m2": 29.8}, "structure": {"cell": {"a": 7.084, "c": 3.599}, "sites": [["Ti", "3f", 0.237, 0, 0], ["Ti", "3g", 0.6263, 0, 0.5], ["Sb", "2c", "1/3", "2/3", 0], ["P", "1b", 0, 0, 0.5]], "relaxed_in": "r²SCAN", "starting_structure": "a calculated one from the Open Quantum Materials Database"}, "ground_state": {"method": "r²SCAN", "program": "dft", "energy_above_hull_meV_per_atom": 0, "magnetic_order": "none"}, "notes_on_the_results": {"notes": ["The plasma frequency is 1.80 eV in the ab plane and 2.33 along c, with a root mean square of 1.99. On their own k-mesh, these sums have 0.86 states per eV and atom at the Fermi level.", "The resistivity times λ is 29.8 × 10⁻¹⁶ Ω m² in the ab plane and 16.6 along c, with a harmonic mean of 23.5."]}, "run_times": {"this_property": ["r²SCAN single point with band energies (9 atoms, 396 k-points, bands at 56 k-points): 24 s on 4 vCPUs (AMD EPYC).", "r²SCAN single point with band energies, 4 runs (9 atoms, 396 k-points): from 12 s (bands at 140 k-points) to 20 s (bands at 320 k-points) on 16 vCPUs (AMD EPYC), summing to 64 s.", "BoltzTraP2, band interpolation and Boltzmann transport, 3 runs (9 atoms, 7 bands): from 3 s (56 irreducible k-points) to 3 s (294 irreducible k-points) on 4 vCPUs (AMD EPYC), summing to 9 s.", "Together these used 19 vCPU-minutes."]}}